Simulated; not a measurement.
{"material": "Ga in Cu", "family": "solutes and stacking faults in copper", "design": {"metal": "Cu", "solute": "Ga"}, "subject": "A solute's effect on the intrinsic stacking fault of an fcc metal", "method": "The DFT code: r²SCAN with PAW at 420 eV and Gaussian smearing of 0.2 eV, extrapolated to none. Periodic stacks of six close-packed layers of four atoms, with and without an intrinsic fault, have their atoms relaxed in a fixed cell, on a mesh of 15×15×5 k-points, or 17×17×6 in Cu. A solute's volume comes from the stress in a cube of 108 atoms, which the learned potential PET-OMat relaxes first. It has 6×6×6 k-points, or 3×3×3 where a solute off centre leaves too little symmetry, which moved three solutes' volumes by 0.3 to 0.8 Å³. Solutes from Ti to Co, Nb to Ru and Ta to Os are given a starting spin. If PET-OMat finds that a rattle lowers any stack with the solute, all four start from its rattled minima. Those stacks, and the ones with spin in Ag or Au, have 11×11×4 k-points, or 13×13×5 in Cu. Those with Fe or Co have 9×9×3, which moved their unrelaxed slopes by under 0.2 mJ/m². They are also relaxed from four random fillings of that atom's d shell, and the lowest state counts.", "check_against_measurements": {"summary": "Six pure metals' faults were compared with the medians of electron microscopy's values (among them Cockayne 1971, Stobbs 1971, Jenkins 1972, Carter 1977, Mills 1989 and Balk 2001), and the ratio between two of them was about 30% off. Five solutes' slopes were 1.6 mJ/m² off for each at.%, against 2.7 for predicting no change: Sn in Ag (Ruff 1967), and in Cu, where ours were all steeper, Al (Carter 1977 and others), Mn (Phil. Mag. A 56, 161, 1987), Zn (Howie 1961) and Ge (J. Phys. Soc. Japan 18 Suppl. II, 118, 1963), the last two being single alloys of 8 to 10 at.% that we set against other studies' pure Cu. A sixth, Mg in Al (Kritzinger 1967), whose measured change is within its own error, was missed by 36. Those slopes took the pure metal as the zero. After tests in thicker stacks the third layer replaced it, and the same five are then 0.95 mJ/m² off, which is no fresh test. Differences between solutes were tested only within Cu, while nothing checks a solute in Au or the added volume.", "properties": {"slope of the stacking-fault energy": {"bar": "missed, with an error of 1.6 mJ/m² on five solutes in Cu and Ag, which is just at the bar and beats the 2.7 of predicting no change, though counting an imprecise measurement in Al would make both about 15, and the slope's zero has since been changed", "least_change_taken_as_resolved": "2.4 mJ/m² per at.%"}}}, "limits": "All is at 0 K. The solute takes the place of a metal atom and lies at random, so it doesn't gather at the fault, and whether it would dissolve or precipitate isn't tested. Each solute has six images of itself two bond lengths away in its layer, with their spins parallel. The third layer is the slope's zero, which leaves out whatever the solute does from afar, as by swelling the lattice. For six solutes in Cu, five of them picked since their third layer lay far from the pure metal's value, stacks of twelve layers gave slopes within 1.0 mJ/m² of these with their own farthest layer as the zero, and within 2.6 with the pure metal as the zero. All four slopes that were checked in Cu were 0.4 to 1.2 mJ/m² too negative, so the sign of a slope smaller than that is unsure. Lower states are sought only in the stacks with Fe or Co, from four other starts, which may miss one. Any other cell with spin starts from one state.", "values": [{"property": "volume that one dissolved atom adds", "value": 2.931, "unit": "Å³"}, {"property": "stacking-fault energy of the pure metal", "value": 51.074, "unit": "mJ/m²"}, {"property": "slope of the stacking-fault energy", "value": -4.338, "unit": "mJ/m² per at.%"}], "report": "Cu is fcc here, with a = 3.577 Å and a bulk modulus of 163 GPa.\nIn the grain, Ga (in place of one Cu, 12 neighbours at 2.55 Å and the next at 3.59) changes the volume by +2.93 Å³, or +26% of one Cu atom's. The learned potential PET-OMat relaxed that cell, and r²SCAN's forces on it were too small to ask for a further step.\nAt 0 K, the intrinsic stacking fault of pure Cu costs 51.1 mJ/m². With Ga as a quarter of the first, second or third layer from the fault, it costs 9.2, 32.1 or 47.8. In so thin a stack the solute's images can shift all three alike, so the third is taken as the zero. A random solution has the first two's differences from it on both sides of the fault, so each at.% changes the fault's energy by -4.34 mJ/m².", "cells": [{"cell": "clean grain", "dft_version": "0.2.0", "k_mesh": [6, 6, 6], "energy_eV": -716173.368090774, "stress_GPa": [[-0.0239, 0.0, -0.0], [0.0, -0.0239, -0.0], [-0.0, -0.0, -0.0239]], "total_site_moment_bohr_magnetons": 0.0, "start_made_by": "the ideal lattice", "start_angstrom": {"symbols": ["Cu", "Cu", "Cu", "Cu", "Cu", "Cu", "Cu", "Cu", "Cu", "Cu", "Cu", "Cu", "Cu", "Cu", "Cu", "Cu", "Cu", "Cu", "Cu", "Cu", "Cu", "Cu", "Cu", "Cu", "Cu", "Cu", "Cu", "Cu", "Cu", "Cu", "Cu", "Cu", "Cu", "Cu", "Cu", "Cu", "Cu", "Cu", "Cu", "Cu", "Cu", "Cu", "Cu", "Cu", "Cu", "Cu", "Cu", "Cu", "Cu", "Cu", "Cu", "Cu", "Cu", "Cu", "Cu", "Cu", "Cu", "Cu", "Cu", "Cu", "Cu", "Cu", "Cu", "Cu", "Cu", "Cu", "Cu", "Cu", "Cu", "Cu", "Cu", "Cu", "Cu", "Cu", "Cu", "Cu", "Cu", "Cu", "Cu", "Cu", "Cu", "Cu", "Cu", "Cu", "Cu", "Cu", "Cu", "Cu", "Cu", "Cu", "Cu", "Cu", "Cu", "Cu", "Cu", "Cu", "Cu", "Cu", "Cu", "Cu", "Cu", "Cu", "Cu", "Cu", "Cu", "Cu", "Cu", "Cu"], "cell": [[10.7304, 0.0, 0.0], [0.0, 10.7304, 0.0], [0.0, 0.0, 10.7304]], "positions": [[0.0, 0.0, 0.0], [0.0, 1.7884, 1.7884], [1.7884, 0.0, 1.7884], [1.7884, 1.7884, 0.0], [0.0, 0.0, 3.5768], [0.0, 1.7884, 5.3652], [1.7884, 0.0, 5.3652], [1.7884, 1.7884, 3.5768], [0.0, 0.0, 7.1536], [0.0, 1.7884, 8.942], [1.7884, 0.0, 8.942], [1.7884, 1.7884, 7.1536], [0.0, 3.5768, 0.0], [0.0, 5.3652, 1.7884], [1.7884, 3.5768, 1.7884], [1.7884, 5.3652, 0.0], [0.0, 3.5768, 3.5768], [0.0, 5.3652, 5.3652], [1.7884, 3.5768, 5.3652], [1.7884, 5.3652, 3.5768], [0.0, 3.5768, 7.1536], [0.0, 5.3652, 8.942], [1.7884, 3.5768, 8.942], [1.7884, 5.3652, 7.1536], [0.0, 7.1536, 0.0], [0.0, 8.942, 1.7884], [1.7884, 7.1536, 1.7884], [1.7884, 8.942, 0.0], [0.0, 7.1536, 3.5768], [0.0, 8.942, 5.3652], [1.7884, 7.1536, 5.3652], [1.7884, 8.942, 3.5768], [0.0, 7.1536, 7.1536], [0.0, 8.942, 8.942], [1.7884, 7.1536, 8.942], [1.7884, 8.942, 7.1536], [3.5768, 0.0, 0.0], [3.5768, 1.7884, 1.7884], [5.3652, 0.0, 1.7884], [5.3652, 1.7884, 0.0], [3.5768, 0.0, 3.5768], [3.5768, 1.7884, 5.3652], [5.3652, 0.0, 5.3652], [5.3652, 1.7884, 3.5768], [3.5768, 0.0, 7.1536], [3.5768, 1.7884, 8.942], [5.3652, 0.0, 8.942], [5.3652, 1.7884, 7.1536], [3.5768, 3.5768, 0.0], [3.5768, 5.3652, 1.7884], [5.3652, 3.5768, 1.7884], [5.3652, 5.3652, 0.0], [3.5768, 3.5768, 3.5768], [3.5768, 5.3652, 5.3652], [5.3652, 3.5768, 5.3652], [5.3652, 5.3652, 3.5768], [3.5768, 3.5768, 7.1536], [3.5768, 5.3652, 8.942], [5.3652, 3.5768, 8.942], [5.3652, 5.3652, 7.1536], [3.5768, 7.1536, 0.0], [3.5768, 8.942, 1.7884], [5.3652, 7.1536, 1.7884], [5.3652, 8.942, 0.0], [3.5768, 7.1536, 3.5768], [3.5768, 8.942, 5.3652], [5.3652, 7.1536, 5.3652], [5.3652, 8.942, 3.5768], [3.5768, 7.1536, 7.1536], [3.5768, 8.942, 8.942], [5.3652, 7.1536, 8.942], [5.3652, 8.942, 7.1536], [7.1536, 0.0, 0.0], [7.1536, 1.7884, 1.7884], [8.942, 0.0, 1.7884], [8.942, 1.7884, 0.0], [7.1536, 0.0, 3.5768], [7.1536, 1.7884, 5.3652], [8.942, 0.0, 5.3652], [8.942, 1.7884, 3.5768], [7.1536, 0.0, 7.1536], [7.1536, 1.7884, 8.942], [8.942, 0.0, 8.942], [8.942, 1.7884, 7.1536], [7.1536, 3.5768, 0.0], [7.1536, 5.3652, 1.7884], [8.942, 3.5768, 1.7884], [8.942, 5.3652, 0.0], [7.1536, 3.5768, 3.5768], [7.1536, 5.3652, 5.3652], [8.942, 3.5768, 5.3652], [8.942, 5.3652, 3.5768], [7.1536, 3.5768, 7.1536], [7.1536, 5.3652, 8.942], [8.942, 3.5768, 8.942], [8.942, 5.3652, 7.1536], [7.1536, 7.1536, 0.0], [7.1536, 8.942, 1.7884], [8.942, 7.1536, 1.7884], [8.942, 8.942, 0.0], [7.1536, 7.1536, 3.5768], [7.1536, 8.942, 5.3652], [8.942, 7.1536, 5.3652], [8.942, 8.942, 3.5768], [7.1536, 7.1536, 7.1536], [7.1536, 8.942, 8.942], [8.942, 7.1536, 8.942], [8.942, 8.942, 7.1536]]}, "relaxed_by_dft_angstrom": {"symbols": ["Cu", "Cu", "Cu", "Cu", "Cu", "Cu", "Cu", "Cu", "Cu", "Cu", "Cu", "Cu", "Cu", "Cu", "Cu", "Cu", "Cu", "Cu", "Cu", "Cu", "Cu", "Cu", "Cu", "Cu", "Cu", "Cu", "Cu", "Cu", "Cu", "Cu", "Cu", "Cu", "Cu", "Cu", "Cu", "Cu", "Cu", "Cu", "Cu", "Cu", "Cu", "Cu", "Cu", "Cu", "Cu", "Cu", "Cu", "Cu", "Cu", "Cu", "Cu", "Cu", "Cu", "Cu", "Cu", "Cu", "Cu", "Cu", "Cu", "Cu", "Cu", "Cu", "Cu", "Cu", "Cu", "Cu", "Cu", "Cu", "Cu", "Cu", "Cu", "Cu", "Cu", "Cu", "Cu", "Cu", "Cu", "Cu", "Cu", "Cu", "Cu", "Cu", "Cu", "Cu", "Cu", "Cu", "Cu", "Cu", "Cu", "Cu", "Cu", "Cu", "Cu", "Cu", "Cu", "Cu", "Cu", "Cu", "Cu", "Cu", "Cu", "Cu", "Cu", "Cu", "Cu", "Cu", "Cu", "Cu"], "cell": [[10.7304, 0.0, 0.0], [0.0, 10.7304, 0.0], [0.0, 0.0, 10.7304]], "positions": [[-0.0, -0.0, -0.0], [-0.0, 1.7884, 1.7884], [1.7884, -0.0, 1.7884], [1.7884, 1.7884, -0.0], [-0.0, -0.0, 3.5768], [-0.0, 1.7884, 5.3652], [1.7884, -0.0, 5.3652], [1.7884, 1.7884, 3.5768], [-0.0, -0.0, 7.1536], [-0.0, 1.7884, 8.942], [1.7884, -0.0, 8.942], [1.7884, 1.7884, 7.1536], [-0.0, 3.5768, -0.0], [-0.0, 5.3652, 1.7884], [1.7884, 3.5768, 1.7884], [1.7884, 5.3652, -0.0], [-0.0, 3.5768, 3.5768], [-0.0, 5.3652, 5.3652], [1.7884, 3.5768, 5.3652], [1.7884, 5.3652, 3.5768], [-0.0, 3.5768, 7.1536], [-0.0, 5.3652, 8.942], [1.7884, 3.5768, 8.942], [1.7884, 5.3652, 7.1536], [-0.0, 7.1536, -0.0], [-0.0, 8.942, 1.7884], [1.7884, 7.1536, 1.7884], [1.7884, 8.942, -0.0], [-0.0, 7.1536, 3.5768], [-0.0, 8.942, 5.3652], [1.7884, 7.1536, 5.3652], [1.7884, 8.942, 3.5768], [-0.0, 7.1536, 7.1536], [-0.0, 8.942, 8.942], [1.7884, 7.1536, 8.942], [1.7884, 8.942, 7.1536], [3.5768, -0.0, -0.0], [3.5768, 1.7884, 1.7884], [5.3652, -0.0, 1.7884], [5.3652, 1.7884, -0.0], [3.5768, -0.0, 3.5768], [3.5768, 1.7884, 5.3652], [5.3652, -0.0, 5.3652], [5.3652, 1.7884, 3.5768], [3.5768, -0.0, 7.1536], [3.5768, 1.7884, 8.942], [5.3652, -0.0, 8.942], [5.3652, 1.7884, 7.1536], [3.5768, 3.5768, -0.0], [3.5768, 5.3652, 1.7884], [5.3652, 3.5768, 1.7884], [5.3652, 5.3652, -0.0], [3.5768, 3.5768, 3.5768], [3.5768, 5.3652, 5.3652], [5.3652, 3.5768, 5.3652], [5.3652, 5.3652, 3.5768], [3.5768, 3.5768, 7.1536], [3.5768, 5.3652, 8.942], [5.3652, 3.5768, 8.942], [5.3652, 5.3652, 7.1536], [3.5768, 7.1536, -0.0], [3.5768, 8.942, 1.7884], [5.3652, 7.1536, 1.7884], [5.3652, 8.942, -0.0], [3.5768, 7.1536, 3.5768], [3.5768, 8.942, 5.3652], [5.3652, 7.1536, 5.3652], [5.3652, 8.942, 3.5768], [3.5768, 7.1536, 7.1536], [3.5768, 8.942, 8.942], [5.3652, 7.1536, 8.942], [5.3652, 8.942, 7.1536], [7.1536, -0.0, -0.0], [7.1536, 1.7884, 1.7884], [8.942, -0.0, 1.7884], [8.942, 1.7884, -0.0], [7.1536, -0.0, 3.5768], [7.1536, 1.7884, 5.3652], [8.942, -0.0, 5.3652], [8.942, 1.7884, 3.5768], [7.1536, -0.0, 7.1536], [7.1536, 1.7884, 8.942], [8.942, -0.0, 8.942], [8.942, 1.7884, 7.1536], [7.1536, 3.5768, -0.0], [7.1536, 5.3652, 1.7884], [8.942, 3.5768, 1.7884], [8.942, 5.3652, -0.0], [7.1536, 3.5768, 3.5768], [7.1536, 5.3652, 5.3652], [8.942, 3.5768, 5.3652], [8.942, 5.3652, 3.5768], [7.1536, 3.5768, 7.1536], [7.1536, 5.3652, 8.942], [8.942, 3.5768, 8.942], [8.942, 5.3652, 7.1536], [7.1536, 7.1536, -0.0], [7.1536, 8.942, 1.7884], [8.942, 7.1536, 1.7884], [8.942, 8.942, -0.0], [7.1536, 7.1536, 3.5768], [7.1536, 8.942, 5.3652], [8.942, 7.1536, 5.3652], [8.942, 8.942, 3.5768], [7.1536, 7.1536, 7.1536], [7.1536, 8.942, 8.942], [8.942, 7.1536, 8.942], [8.942, 8.942, 7.1536]]}}, {"cell": "grain with one Ga", "site": "in place of one Cu, 12 neighbours at 2.55 Å and the next at 3.59", "energy_from_the_grain_eV": 0.0, "k_mesh": [6, 6, 6], "energy_eV": -713332.7902101586, "stress_GPa": [[-0.411, 0.0, -0.0], [0.0, -0.411, -0.0], [-0.0, -0.0, -0.411]], "total_site_moment_bohr_magnetons": 0.0, "start_made_by": "relaxation in the learned potential PET-OMat", "start_angstrom": {"symbols": ["Ga", "Cu", "Cu", "Cu", "Cu", "Cu", "Cu", "Cu", "Cu", "Cu", "Cu", "Cu", "Cu", "Cu", "Cu", "Cu", "Cu", "Cu", "Cu", "Cu", "Cu", "Cu", "Cu", "Cu", "Cu", "Cu", "Cu", "Cu", "Cu", "Cu", "Cu", "Cu", "Cu", "Cu", "Cu", "Cu", "Cu", "Cu", "Cu", "Cu", "Cu", "Cu", "Cu", "Cu", "Cu", "Cu", "Cu", "Cu", "Cu", "Cu", "Cu", "Cu", "Cu", "Cu", "Cu", "Cu", "Cu", "Cu", "Cu", "Cu", "Cu", "Cu", "Cu", "Cu", "Cu", "Cu", "Cu", "Cu", "Cu", "Cu", "Cu", "Cu", "Cu", "Cu", "Cu", "Cu", "Cu", "Cu", "Cu", "Cu", "Cu", "Cu", "Cu", "Cu", "Cu", "Cu", "Cu", "Cu", "Cu", "Cu", "Cu", "Cu", "Cu", "Cu", "Cu", "Cu", "Cu", "Cu", "Cu", "Cu", "Cu", "Cu", "Cu", "Cu", "Cu", "Cu", "Cu", "Cu"], "cell": [[10.7304, 0.0, 0.0], [0.0, 10.7304, 0.0], [0.0, 0.0, 10.7304]], "positions": [[0.001142, 0.002503, 0.005775], [0.001142, 1.805356, 1.808628], [1.803994, 0.002503, 1.808628], [1.803994, 1.805356, 0.005775], [0.001142, 0.002503, 3.594808], [0.001142, 1.794502, 5.370975], [1.793141, 0.002503, 5.370975], [1.792906, 1.794268, 3.587036], [0.001142, 0.002503, 7.147142], [0.001142, 1.805356, 8.933322], [1.803994, 0.002503, 8.933322], [1.792906, 1.794268, 7.154915], [0.001142, 3.591536, 0.005775], [0.001142, 5.367703, 1.797774], [1.792906, 3.583764, 1.79754], [1.793141, 5.367703, 0.005775], [0.001142, 3.583201, 3.586473], [0.001142, 5.367703, 5.370975], [1.791315, 3.581496, 5.370975], [1.791315, 5.367703, 3.584768], [0.001142, 3.583201, 7.155477], [0.001142, 5.367703, 8.944176], [1.792906, 3.583764, 8.94441], [1.791315, 5.367703, 7.157182], [0.001142, 7.14387, 0.005775], [0.001142, 8.93005, 1.808628], [1.792906, 7.151643, 1.79754], [1.803994, 8.93005, 0.005775], [0.001142, 7.152206, 3.586473], [0.001142, 8.940904, 5.370975], [1.791315, 7.15391, 5.370975], [1.792906, 8.941138, 3.587036], [0.001142, 7.152206, 7.155477], [0.001142, 8.93005, 8.933322], [1.792906, 7.151643, 8.94441], [1.792906, 8.941138, 7.154915], [3.590175, 0.002503, 0.005775], [3.582402, 1.794268, 1.79754], [5.366342, 0.002503, 1.797774], [5.366342, 1.794502, 0.005775], [3.581839, 0.002503, 3.586473], [3.580135, 1.792677, 5.370975], [5.366342, 0.002503, 5.370975], [5.366342, 1.792677, 3.584768], [3.581839, 0.002503, 7.155477], [3.582402, 1.794268, 8.94441], [5.366342, 0.002503, 8.944176], [5.366342, 1.792677, 7.157182], [3.581839, 3.583201, 0.005775], [3.580135, 5.367703, 1.795949], [5.366342, 3.581496, 1.795949], [5.366342, 5.367703, 0.005775], [3.58004, 3.581401, 3.584673], [3.579337, 5.367703, 5.370975], [5.366342, 3.580698, 5.370975], [5.366342, 5.367703, 3.58397], [3.58004, 3.581401, 7.157277], [3.580135, 5.367703, 8.946002], [5.366342, 3.581496, 8.946002], [5.366342, 5.367703, 7.15798], [3.581839, 7.152206, 0.005775], [3.582402, 8.941138, 1.79754], [5.366342, 7.15391, 1.795949], [5.366342, 8.940904, 0.005775], [3.58004, 7.154005, 3.584673], [3.580135, 8.94273, 5.370975], [5.366342, 7.154708, 5.370975], [5.366342, 8.94273, 3.584768], [3.58004, 7.154005, 7.157277], [3.582402, 8.941138, 8.94441], [5.366342, 7.15391, 8.946002], [5.366342, 8.94273, 7.157182], [7.142508, 0.002503, 0.005775], [7.150281, 1.794268, 1.79754], [8.928689, 0.002503, 1.808628], [8.928689, 1.805356, 0.005775], [7.150844, 0.002503, 3.586473], [7.152549, 1.792677, 5.370975], [8.939542, 0.002503, 5.370975], [8.939777, 1.794268, 3.587036], [7.150844, 0.002503, 7.155477], [7.150281, 1.794268, 8.94441], [8.928689, 0.002503, 8.933322], [8.939777, 1.794268, 7.154915], [7.150844, 3.583201, 0.005775], [7.152549, 5.367703, 1.795949], [8.939777, 3.583764, 1.79754], [8.939542, 5.367703, 0.005775], [7.152643, 3.581401, 3.584673], [7.153346, 5.367703, 5.370975], [8.941368, 3.581496, 5.370975], [8.941368, 5.367703, 3.584768], [7.152643, 3.581401, 7.157277], [7.152549, 5.367703, 8.946002], [8.939777, 3.583764, 8.94441], [8.941368, 5.367703, 7.157182], [7.150844, 7.152206, 0.005775], [7.150281, 8.941138, 1.79754], [8.939777, 7.151643, 1.79754], [8.928689, 8.93005, 0.005775], [7.152643, 7.154005, 3.584673], [7.152549, 8.94273, 5.370975], [8.941368, 7.15391, 5.370975], [8.939777, 8.941138, 3.587036], [7.152643, 7.154005, 7.157277], [7.150281, 8.941138, 8.94441], [8.939777, 7.151643, 8.94441], [8.939777, 8.941138, 7.154915]]}, "relaxed_by_dft_angstrom": {"symbols": ["Ga", "Cu", "Cu", "Cu", "Cu", "Cu", "Cu", "Cu", "Cu", "Cu", "Cu", "Cu", "Cu", "Cu", "Cu", "Cu", "Cu", "Cu", "Cu", "Cu", "Cu", "Cu", "Cu", "Cu", "Cu", "Cu", "Cu", "Cu", "Cu", "Cu", "Cu", "Cu", "Cu", "Cu", "Cu", "Cu", "Cu", "Cu", "Cu", "Cu", "Cu", "Cu", "Cu", "Cu", "Cu", "Cu", "Cu", "Cu", "Cu", "Cu", "Cu", "Cu", "Cu", "Cu", "Cu", "Cu", "Cu", "Cu", "Cu", "Cu", "Cu", "Cu", "Cu", "Cu", "Cu", "Cu", "Cu", "Cu", "Cu", "Cu", "Cu", "Cu", "Cu", "Cu", "Cu", "Cu", "Cu", "Cu", "Cu", "Cu", "Cu", "Cu", "Cu", "Cu", "Cu", "Cu", "Cu", "Cu", "Cu", "Cu", "Cu", "Cu", "Cu", "Cu", "Cu", "Cu", "Cu", "Cu", "Cu", "Cu", "Cu", "Cu", "Cu", "Cu", "Cu", "Cu", "Cu", "Cu"], "cell": [[10.7304, 0.0, 0.0], [0.0, 10.7304, 0.0], [0.0, 0.0, 10.7304]], "positions": [[0.001142, 0.002503, 0.005775], [0.001142, 1.805356, 1.808628], [1.803995, 0.002503, 1.808628], [1.803995, 1.805356, 0.005775], [0.001142, 0.002503, 3.594808], [0.001142, 1.794502, 5.370975], [1.793141, 0.002503, 5.370975], [1.792907, 1.794268, 3.587036], [0.001142, 0.002503, 7.147142], [0.001142, 1.805356, 8.933322], [1.803995, 0.002503, 8.933322], [1.792907, 1.794268, 7.154915], [0.001142, 3.591536, 0.005775], [0.001142, 5.367703, 1.797774], [1.792907, 3.583764, 1.79754], [1.793141, 5.367703, 0.005775], [0.001142, 3.583201, 3.586473], [0.001142, 5.367703, 5.370975], [1.791315, 3.581496, 5.370975], [1.791315, 5.367703, 3.584768], [0.001142, 3.583201, 7.155477], [0.001142, 5.367703, 8.944176], [1.792907, 3.583764, 8.94441], [1.791315, 5.367703, 7.157182], [0.001142, 7.14387, 0.005775], [0.001142, 8.93005, 1.808628], [1.792907, 7.151643, 1.79754], [1.803995, 8.93005, 0.005775], [0.001142, 7.152205, 3.586473], [0.001142, 8.940904, 5.370975], [1.791315, 7.15391, 5.370975], [1.792907, 8.941138, 3.587036], [0.001142, 7.152205, 7.155477], [0.001142, 8.93005, 8.933322], [1.792907, 7.151643, 8.94441], [1.792907, 8.941138, 7.154915], [3.590175, 0.002503, 0.005775], [3.582402, 1.794268, 1.79754], [5.366342, 0.002503, 1.797774], [5.366342, 1.794502, 0.005775], [3.581839, 0.002503, 3.586473], [3.580135, 1.792677, 5.370975], [5.366342, 0.002503, 5.370975], [5.366342, 1.792677, 3.584768], [3.581839, 0.002503, 7.155477], [3.582402, 1.794268, 8.94441], [5.366342, 0.002503, 8.944176], [5.366342, 1.792677, 7.157182], [3.581839, 3.583201, 0.005775], [3.580135, 5.367703, 1.795949], [5.366342, 3.581496, 1.795949], [5.366342, 5.367703, 0.005775], [3.58004, 3.581401, 3.584673], [3.579337, 5.367703, 5.370975], [5.366342, 3.580698, 5.370975], [5.366342, 5.367703, 3.58397], [3.58004, 3.581401, 7.157277], [3.580135, 5.367703, 8.946002], [5.366342, 3.581496, 8.946002], [5.366342, 5.367703, 7.15798], [3.581839, 7.152205, 0.005775], [3.582402, 8.941138, 1.79754], [5.366342, 7.15391, 1.795949], [5.366342, 8.940904, 0.005775], [3.58004, 7.154005, 3.584673], [3.580135, 8.94273, 5.370975], [5.366342, 7.154708, 5.370975], [5.366342, 8.94273, 3.584768], [3.58004, 7.154005, 7.157277], [3.582402, 8.941138, 8.94441], [5.366342, 7.15391, 8.946002], [5.366342, 8.94273, 7.157182], [7.142509, 0.002503, 0.005775], [7.150281, 1.794268, 1.79754], [8.928689, 0.002503, 1.808628], [8.928689, 1.805356, 0.005775], [7.150844, 0.002503, 3.586473], [7.152549, 1.792677, 5.370975], [8.939543, 0.002503, 5.370975], [8.939777, 1.794268, 3.587036], [7.150844, 0.002503, 7.155477], [7.150281, 1.794268, 8.94441], [8.928689, 0.002503, 8.933322], [8.939777, 1.794268, 7.154915], [7.150844, 3.583201, 0.005775], [7.152549, 5.367703, 1.795949], [8.939777, 3.583764, 1.79754], [8.939543, 5.367703, 0.005775], [7.152644, 3.581401, 3.584673], [7.153347, 5.367703, 5.370975], [8.941368, 3.581496, 5.370975], [8.941368, 5.367703, 3.584768], [7.152644, 3.581401, 7.157277], [7.152549, 5.367703, 8.946002], [8.939777, 3.583764, 8.94441], [8.941368, 5.367703, 7.157182], [7.150844, 7.152205, 0.005775], [7.150281, 8.941138, 1.79754], [8.939777, 7.151643, 1.79754], [8.928689, 8.93005, 0.005775], [7.152644, 7.154005, 3.584673], [7.152549, 8.94273, 5.370975], [8.941368, 7.15391, 5.370975], [8.939777, 8.941138, 3.587036], [7.152644, 7.154005, 7.157277], [7.150281, 8.941138, 8.94441], [8.939777, 7.151643, 8.94441], [8.939777, 8.941138, 7.154915]]}}, {"cell": "close-packed stack, pure, with no fault", "dft_version": "0.2.0", "k_mesh": [17, 17, 6], "energy_eV": -159149.63501118048, "stress_GPa": [[0.0188, -0.0, 0.0], [-0.0, 0.0188, -0.0], [0.0, -0.0, -0.026]], "total_site_moment_bohr_magnetons": 0.0, "start_made_by": "the ideal lattice", "start_angstrom": {"symbols": ["Cu", "Cu", "Cu", "Cu", "Cu", "Cu", "Cu", "Cu", "Cu", "Cu", "Cu", "Cu", "Cu", "Cu", "Cu", "Cu", "Cu", "Cu", "Cu", "Cu", "Cu", "Cu", "Cu", "Cu"], "cell": [[5.058642, -0.0, 0.0], [2.529321, 4.380912, 0.0], [0.0, -0.0, 12.391091]], "positions": [[0.0, 0.0, 0.0], [1.26466, 2.190456, 0.0], [2.529321, -0.0, 0.0], [3.793981, 2.190456, 0.0], [1.26466, 0.730152, 2.065182], [2.529321, 2.920608, 2.065182], [3.793981, 0.730152, 2.065182], [5.058642, 2.920608, 2.065182], [2.529321, 1.460304, 4.130364], [3.793981, 3.65076, 4.130364], [5.058642, 1.460304, 4.130364], [6.323302, 3.65076, 4.130364], [3.793981, 2.190456, 6.195546], [2.529321, -0.0, 6.195546], [1.26466, 2.190456, 6.195546], [0.0, -0.0, 6.195546], [5.058642, 2.920608, 8.260728], [3.793981, 0.730152, 8.260728], [2.529321, 2.920608, 8.260728], [1.26466, 0.730152, 8.260728], [6.323302, 3.65076, 10.32591], [5.058642, 1.460304, 10.32591], [3.793981, 3.65076, 10.32591], [2.529321, 1.460304, 10.32591]]}, "relaxed_by_dft_angstrom": {"symbols": ["Cu", "Cu", "Cu", "Cu", "Cu", "Cu", "Cu", "Cu", "Cu", "Cu", "Cu", "Cu", "Cu", "Cu", "Cu", "Cu", "Cu", "Cu", "Cu", "Cu", "Cu", "Cu", "Cu", "Cu"], "cell": [[5.058642, 0.0, 0.0], [2.529321, 4.380912, 0.0], [0.0, 0.0, 12.391091]], "positions": [[-0.0, -0.0, 0.0], [1.26466, 2.190456, 0.0], [2.529321, -0.0, 0.0], [3.793981, 2.190456, 0.0], [1.26466, 0.730152, 2.065182], [2.529321, 2.920608, 2.065182], [3.793981, 0.730152, 2.065182], [5.058642, 2.920608, 2.065182], [2.529321, 1.460304, 4.130364], [3.793981, 3.65076, 4.130364], [5.058642, 1.460304, 4.130364], [6.323302, 3.65076, 4.130364], [3.793981, 2.190456, 6.195546], [2.529321, -0.0, 6.195546], [1.26466, 2.190456, 6.195546], [-0.0, -0.0, 6.195546], [5.058642, 2.920608, 8.260728], [3.793981, 0.730152, 8.260728], [2.529321, 2.920608, 8.260728], [1.26466, 0.730152, 8.260728], [6.323302, 3.65076, 10.32591], [5.058642, 1.460304, 10.32591], [3.793981, 3.65076, 10.32591], [2.529321, 1.460304, 10.32591]]}}, {"cell": "close-packed stack, pure, with a fault", "dft_version": "0.2.0", "k_mesh": [17, 17, 6], "energy_eV": -159149.56436518327, "stress_GPa": [[0.0863, -0.001, 0.0045], [-0.001, 0.0851, -0.0026], [0.0045, -0.0026, -0.3107]], "total_site_moment_bohr_magnetons": 0.0, "start_made_by": "the ideal lattice", "start_angstrom": {"symbols": ["Cu", "Cu", "Cu", "Cu", "Cu", "Cu", "Cu", "Cu", "Cu", "Cu", "Cu", "Cu", "Cu", "Cu", "Cu", "Cu", "Cu", "Cu", "Cu", "Cu", "Cu", "Cu", "Cu", "Cu"], "cell": [[5.058642, -0.0, 0.0], [2.529321, 4.380912, 0.0], [-1.26466, 0.730152, 12.391091]], "positions": [[0.0, 0.0, 0.0], [1.26466, 2.190456, 0.0], [2.529321, -0.0, 0.0], [3.793981, 2.190456, 0.0], [1.26466, 0.730152, 2.065182], [2.529321, 2.920608, 2.065182], [3.793981, 0.730152, 2.065182], [5.058642, 2.920608, 2.065182], [2.529321, 1.460304, 4.130364], [3.793981, 3.65076, 4.130364], [5.058642, 1.460304, 4.130364], [6.323302, 3.65076, 4.130364], [3.793981, 2.190456, 6.195546], [5.058642, 4.380912, 6.195546], [1.26466, 2.190456, 6.195546], [2.529321, 4.380912, 6.195546], [5.058642, 2.920608, 8.260728], [3.793981, 0.730152, 8.260728], [2.529321, 2.920608, 8.260728], [1.26466, 0.730152, 8.260728], [1.26466, 3.65076, 10.32591], [0.0, 1.460304, 10.32591], [3.793981, 3.65076, 10.32591], [2.529321, 1.460304, 10.32591]]}, "relaxed_by_dft_angstrom": {"symbols": ["Cu", "Cu", "Cu", "Cu", "Cu", "Cu", "Cu", "Cu", "Cu", "Cu", "Cu", "Cu", "Cu", "Cu", "Cu", "Cu", "Cu", "Cu", "Cu", "Cu", "Cu", "Cu", "Cu", "Cu"], "cell": [[5.058642, 0.0, 0.0], [2.529321, 4.380912, 0.0], [-1.26466, 0.730152, 12.391091]], "positions": [[2.9e-05, -1.7e-05, 0.003569], [1.264689, 2.190439, 0.003569], [2.52935, -1.7e-05, 0.003569], [3.79401, 2.190439, 0.003569], [1.264682, 0.730139, 2.069665], [2.529342, 2.920595, 2.069665], [3.794003, 0.730139, 2.069665], [5.058663, 2.920595, 2.069665], [2.52933, 1.460299, 4.131481], [3.793991, 3.650755, 4.131481], [5.058651, 1.460299, 4.131481], [6.323312, 3.650755, 4.131481], [3.793972, 2.190461, 6.194429], [5.058632, 4.380917, 6.194429], [1.264651, 2.190461, 6.194429], [2.529311, 4.380917, 6.194429], [5.05862, 2.920621, 8.256245], [3.79396, 0.730165, 8.256245], [2.529299, 2.920621, 8.256245], [1.264639, 0.730165, 8.256245], [1.264631, 3.650777, 10.322341], [-2.9e-05, 1.460321, 10.322341], [3.793952, 3.650777, 10.322341], [2.529292, 1.460321, 10.322341]]}}, {"cell": "close-packed stack, one Ga, with no fault", "k_mesh": [17, 17, 6], "energy_eV": -156309.07792560983, "stress_GPa": [[-0.0188, -0.0, -0.0], [-0.0, -0.0188, -0.0], [-0.0, -0.0, -0.1611]], "total_site_moment_bohr_magnetons": 0.0, "start_made_by": "the ideal lattice", "start_angstrom": {"symbols": ["Ga", "Cu", "Cu", "Cu", "Cu", "Cu", "Cu", "Cu", "Cu", "Cu", "Cu", "Cu", "Cu", "Cu", "Cu", "Cu", "Cu", "Cu", "Cu", "Cu", "Cu", "Cu", "Cu", "Cu"], "cell": [[5.075612, 0.0, -0.0], [2.537806, 4.395609, -0.0], [0.0, 0.0, 12.432661]], "positions": [[0.0, 0.0, 0.0], [1.268903, 2.197805, -0.0], [2.537806, 0.0, -0.0], [3.806709, 2.197805, -0.0], [1.268903, 0.732602, 2.07211], [2.537806, 2.930406, 2.07211], [3.806709, 0.732602, 2.07211], [5.075612, 2.930406, 2.07211], [2.537806, 1.465203, 4.14422], [3.806709, 3.663008, 4.14422], [5.075612, 1.465203, 4.14422], [6.344516, 3.663008, 4.14422], [3.806709, 2.197805, 6.21633], [2.537806, 0.0, 6.21633], [1.268903, 2.197805, 6.21633], [0.0, 0.0, 6.21633], [5.075612, 2.930406, 8.28844], [3.806709, 0.732602, 8.28844], [2.537806, 2.930406, 8.28844], [1.268903, 0.732602, 8.28844], [6.344516, 3.663008, 10.360551], [5.075612, 1.465203, 10.360551], [3.806709, 3.663008, 10.360551], [2.537806, 1.465203, 10.360551]]}, "relaxed_by_dft_angstrom": {"symbols": ["Ga", "Cu", "Cu", "Cu", "Cu", "Cu", "Cu", "Cu", "Cu", "Cu", "Cu", "Cu", "Cu", "Cu", "Cu", "Cu", "Cu", "Cu", "Cu", "Cu", "Cu", "Cu", "Cu", "Cu"], "cell": [[5.075612, 0.0, 0.0], [2.537806, 4.395609, 0.0], [0.0, 0.0, 12.432661]], "positions": [[0.0, 0.0, -0.0], [1.268903, 2.197805, -0.0], [2.537806, 0.0, -0.0], [3.806709, 2.197805, -0.0], [1.276011, 0.736706, 2.097874], [2.537806, 2.922198, 2.097874], [3.799601, 0.736706, 2.097874], [5.075612, 2.930406, 2.096765], [2.537806, 1.465203, 4.159042], [3.806243, 3.663277, 4.15626], [5.075612, 1.464665, 4.15626], [6.344981, 3.663277, 4.15626], [3.806709, 2.197805, 6.21633], [2.537806, 0.0, 6.21633], [1.268903, 2.197805, 6.21633], [0.0, 0.0, 6.21633], [5.075612, 2.930406, 8.273618], [3.807175, 0.732333, 8.276401], [2.537806, 2.930945, 8.276401], [1.268437, 0.732333, 8.276401], [6.337407, 3.658904, 10.334787], [5.075612, 1.473411, 10.334787], [3.813817, 3.658904, 10.334787], [2.537806, 1.465203, 10.335895]]}}, {"cell": "close-packed stack, one Ga in layer 1 from a fault", "k_mesh": [17, 17, 6], "energy_eV": -156309.06517128387, "stress_GPa": [[0.1203, -0.0027, -0.007], [-0.0027, 0.1172, 0.0041], [-0.007, 0.0041, -0.302]], "total_site_moment_bohr_magnetons": 0.0, "start_made_by": "the ideal lattice", "start_angstrom": {"symbols": ["Ga", "Cu", "Cu", "Cu", "Cu", "Cu", "Cu", "Cu", "Cu", "Cu", "Cu", "Cu", "Cu", "Cu", "Cu", "Cu", "Cu", "Cu", "Cu", "Cu", "Cu", "Cu", "Cu", "Cu"], "cell": [[5.075612, 0.0, -0.0], [2.537806, 4.395609, -0.0], [-1.268903, 0.732602, 12.432661]], "positions": [[0.0, 0.0, 0.0], [1.268903, 2.197805, -0.0], [2.537806, 0.0, -0.0], [3.806709, 2.197805, -0.0], [1.268903, 0.732602, 2.07211], [2.537806, 2.930406, 2.07211], [3.806709, 0.732602, 2.07211], [5.075612, 2.930406, 2.07211], [2.537806, 1.465203, 4.14422], [3.806709, 3.663008, 4.14422], [5.075612, 1.465203, 4.14422], [6.344516, 3.663008, 4.14422], [3.806709, 2.197805, 6.21633], [5.075612, 4.395609, 6.21633], [1.268903, 2.197805, 6.21633], [2.537806, 4.395609, 6.21633], [5.075612, 2.930406, 8.28844], [3.806709, 0.732602, 8.28844], [2.537806, 2.930406, 8.28844], [1.268903, 0.732602, 8.28844], [1.268903, 3.663008, 10.360551], [-0.0, 1.465203, 10.360551], [3.806709, 3.663008, 10.360551], [2.537806, 1.465203, 10.360551]]}, "relaxed_by_dft_angstrom": {"symbols": ["Ga", "Cu", "Cu", "Cu", "Cu", "Cu", "Cu", "Cu", "Cu", "Cu", "Cu", "Cu", "Cu", "Cu", "Cu", "Cu", "Cu", "Cu", "Cu", "Cu", "Cu", "Cu", "Cu", "Cu"], "cell": [[5.075612, 0.0, 0.0], [2.537806, 4.395609, 0.0], [-1.268903, 0.732602, 12.432661]], "positions": [[0.000182, -0.000105, -0.003636], [1.270611, 2.196819, 0.003205], [2.537886, 0.001752, 0.00369], [3.805232, 2.19686, 0.00369], [1.274628, 0.736167, 2.100176], [2.53758, 2.923666, 2.100176], [3.800745, 0.736045, 2.101053], [5.075626, 2.930398, 2.098601], [2.537601, 1.465322, 4.158935], [3.806075, 3.663374, 4.156763], [5.075896, 1.464447, 4.157882], [6.345312, 3.66314, 4.157882], [3.806896, 2.198103, 6.215478], [5.075447, 4.395298, 6.215478], [1.268645, 2.197954, 6.21601], [2.537974, 4.395513, 6.219169], [5.075233, 2.930625, 8.272704], [3.806262, 0.73286, 8.272461], [2.538034, 2.930059, 8.272883], [1.269317, 0.732578, 8.272883], [1.269001, 3.655131, 10.331509], [0.006871, 1.469057, 10.331509], [3.806533, 3.663109, 10.335591], [2.530982, 1.469143, 10.332514]]}}, {"cell": "close-packed stack, one Ga in layer 2 from a fault", "k_mesh": [17, 17, 6], "energy_eV": -156309.03317896978, "stress_GPa": [[0.0673, 0.0018, -0.0025], [0.0018, 0.0693, 0.0015], [-0.0025, 0.0015, -0.3444]], "total_site_moment_bohr_magnetons": 0.0, "start_made_by": "the ideal lattice", "start_angstrom": {"symbols": ["Cu", "Cu", "Cu", "Cu", "Ga", "Cu", "Cu", "Cu", "Cu", "Cu", "Cu", "Cu", "Cu", "Cu", "Cu", "Cu", "Cu", "Cu", "Cu", "Cu", "Cu", "Cu", "Cu", "Cu"], "cell": [[5.075612, 0.0, -0.0], [2.537806, 4.395609, -0.0], [-1.268903, 0.732602, 12.432661]], "positions": [[0.0, 0.0, 0.0], [1.268903, 2.197805, -0.0], [2.537806, 0.0, -0.0], [3.806709, 2.197805, -0.0], [1.268903, 0.732602, 2.07211], [2.537806, 2.930406, 2.07211], [3.806709, 0.732602, 2.07211], [5.075612, 2.930406, 2.07211], [2.537806, 1.465203, 4.14422], [3.806709, 3.663008, 4.14422], [5.075612, 1.465203, 4.14422], [6.344516, 3.663008, 4.14422], [3.806709, 2.197805, 6.21633], [5.075612, 4.395609, 6.21633], [1.268903, 2.197805, 6.21633], [2.537806, 4.395609, 6.21633], [5.075612, 2.930406, 8.28844], [3.806709, 0.732602, 8.28844], [2.537806, 2.930406, 8.28844], [1.268903, 0.732602, 8.28844], [1.268903, 3.663008, 10.360551], [-0.0, 1.465203, 10.360551], [3.806709, 3.663008, 10.360551], [2.537806, 1.465203, 10.360551]]}, "relaxed_by_dft_angstrom": {"symbols": ["Cu", "Cu", "Cu", "Cu", "Ga", "Cu", "Cu", "Cu", "Cu", "Cu", "Cu", "Cu", "Cu", "Cu", "Cu", "Cu", "Cu", "Cu", "Cu", "Cu", "Cu", "Cu", "Cu", "Cu"], "cell": [[5.075612, 0.0, 0.0], [2.537806, 4.395609, 0.0], [-1.268903, 0.732602, 12.432661]], "positions": [[-0.007951, -0.004751, -0.021732], [1.269042, 2.207066, -0.021732], [2.545936, -0.004694, -0.022621], [3.806729, 2.197793, -0.022044], [1.268897, 0.732605, 2.06977], [2.537753, 2.930437, 2.07662], [3.806666, 0.732646, 2.076598], [5.075552, 2.930421, 2.076598], [2.544463, 1.469245, 4.170063], [3.806537, 3.655222, 4.170063], [5.068703, 1.469192, 4.170587], [6.344399, 3.663074, 4.171189], [3.806619, 2.197857, 6.230706], [5.074616, 4.396184, 6.227394], [1.269112, 2.196676, 6.227632], [2.538889, 4.395993, 6.227632], [5.076108, 2.930472, 8.283746], [3.8069, 0.732139, 8.283746], [2.537273, 2.930714, 8.284731], [1.268613, 0.732769, 8.287317], [1.269155, 3.662863, 10.3454], [-0.000383, 1.465424, 10.346559], [3.806605, 3.662336, 10.34419], [2.538336, 1.465629, 10.34419]]}}, {"cell": "close-packed stack, one Ga in layer 3 from a fault", "k_mesh": [17, 17, 6], "energy_eV": -156309.01142166773, "stress_GPa": [[0.0509, 0.0029, -0.0028], [0.0029, 0.0542, 0.0016], [-0.0028, 0.0016, -0.4287]], "total_site_moment_bohr_magnetons": 0.0, "start_made_by": "the ideal lattice", "start_angstrom": {"symbols": ["Cu", "Cu", "Cu", "Cu", "Cu", "Cu", "Cu", "Cu", "Ga", "Cu", "Cu", "Cu", "Cu", "Cu", "Cu", "Cu", "Cu", "Cu", "Cu", "Cu", "Cu", "Cu", "Cu", "Cu"], "cell": [[5.075612, 0.0, -0.0], [2.537806, 4.395609, -0.0], [-1.268903, 0.732602, 12.432661]], "positions": [[0.0, 0.0, 0.0], [1.268903, 2.197805, -0.0], [2.537806, 0.0, -0.0], [3.806709, 2.197805, -0.0], [1.268903, 0.732602, 2.07211], [2.537806, 2.930406, 2.07211], [3.806709, 0.732602, 2.07211], [5.075612, 2.930406, 2.07211], [2.537806, 1.465203, 4.14422], [3.806709, 3.663008, 4.14422], [5.075612, 1.465203, 4.14422], [6.344516, 3.663008, 4.14422], [3.806709, 2.197805, 6.21633], [5.075612, 4.395609, 6.21633], [1.268903, 2.197805, 6.21633], [2.537806, 4.395609, 6.21633], [5.075612, 2.930406, 8.28844], [3.806709, 0.732602, 8.28844], [2.537806, 2.930406, 8.28844], [1.268903, 0.732602, 8.28844], [1.268903, 3.663008, 10.360551], [-0.0, 1.465203, 10.360551], [3.806709, 3.663008, 10.360551], [2.537806, 1.465203, 10.360551]]}, "relaxed_by_dft_angstrom": {"symbols": ["Cu", "Cu", "Cu", "Cu", "Cu", "Cu", "Cu", "Cu", "Ga", "Cu", "Cu", "Cu", "Cu", "Cu", "Cu", "Cu", "Cu", "Cu", "Cu", "Cu", "Cu", "Cu", "Cu", "Cu"], "cell": [[5.075612, 0.0, 0.0], [2.537806, 4.395609, 0.0], [-1.268903, 0.732602, 12.432661]], "positions": [[0.000196, -0.000113, -0.012561], [1.270194, 2.197059, -0.009119], [2.537643, 0.001282, -0.007403], [3.805517, 2.197305, -0.007403], [1.261574, 0.728483, 2.051189], [2.537709, 2.938813, 2.051189], [3.814091, 0.72834, 2.0514], [5.075837, 2.930276, 2.051595], [2.537684, 1.465274, 4.145041], [3.806707, 3.663009, 4.145061], [5.075671, 1.465215, 4.145471], [6.344534, 3.66295, 4.145471], [3.813862, 2.202071, 6.240671], [5.075493, 4.387282, 6.240671], [1.261698, 2.201965, 6.241645], [2.537891, 4.39556, 6.240515], [5.075246, 2.930618, 8.299544], [3.805744, 0.733159, 8.294619], [2.538131, 2.929469, 8.296058], [1.269878, 0.73279, 8.296058], [1.269342, 3.663404, 10.354731], [-0.000123, 1.464625, 10.354731], [3.806178, 3.663314, 10.358611], [2.537872, 1.465166, 10.358821]]}}], "run_times": ["r²SCAN equation of state in the DFT code (1 atoms): 16 s on 16 vCPUs (Intel Xeon).", "vibrations with the learned potential PET-OMat (108 atoms): 66 s on 16 vCPUs (Intel Xeon).", "search for sites, and vibrations, with the learned potential PET-OMat (108 atoms): 107 s on 16 vCPUs (AMD EPYC).", "r²SCAN relaxation, 4 runs (24 to 108 atoms): 39 to 138 s each on 16 vCPUs (AMD EPYC, Intel Xeon).", "r²SCAN relaxation, 4 runs (24 atoms): 69 to 409 s each on 60 vCPUs (AMD EPYC).", "search for states of lower symmetry with the learned potential PET-OMat (24 atoms): 16 s on 16 vCPUs (AMD EPYC)."]}